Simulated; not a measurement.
{"film": "amorphous SrTiO₃", "guest": "W", "charge": "0", "method": "Plane-wave PAW DFT in our DFT code, at Γ, in fixed periodic cells with one added atom of the guest. Many starts were proposed by a learned potential, and r²SCAN found every structure here, with a cutoff of 330 eV, coarse grids and a held total spin. Energies are single points at those structures, with a free spin and the program's search for lower electronic states, in r²SCAN, r²SCAN+rVV10 and PBEsol at 570 eV, and in HSE06 and DD-PBE0 at 510 eV. (The cutoffs are smooth, and the program's warnings quote their upper ends, 10% higher.) Another method may prefer another site, spin or path than r²SCAN's. DD-PBE0 is PBE0 with 1/ε∞ of exact exchange, here 0.26. A full shell with a wide gap was tested for a magnetic state only in r²SCAN. There is no spin–orbit coupling, and no thermal or zero-point term. A cell's highest filled and lowest empty Kohn–Sham levels are given where they lie at the guest, shifted for its images, which can put them outside the gap.", "cells": "The film is modelled by 6 periodic cells, with no surface, which were chosen from 8 for a low energy and a wide gap. First the learned potential PET-MAD-S 1.6 quenched them from the melt at a median rate of about 60 K/ps, with springs to keep hot anions from pairing. r²SCAN, in an earlier build of our DFT code, then aged each by keeping whichever of over 100 local disturbances lowered it, and r²SCAN+rVV10 relaxed it to zero stress. This record uses 2 of them.", "check_against_measurements": "This film and charge haven't been checked. In the method's main check, which it missed, singly charged ions' barriers in SiO₂ and As₂Se₃ were about a quarter too low. Six looser comparisons were from 56% too low to 31% too high, and four disputed or doubtful measurements were missed by factors of 2 to 9.", "known_errors": "Cells' barriers scatter by a median 21% of their mean. A missed chain leaves a barrier too high, and a missed site too low. Searched twice as hard from another seed, 11 barriers under 2.8 eV moved by a mean of 7% (37% at worst). Higher ones are usually too high: 11 moved by a mean of 12% (39% at worst), mostly downwards. The RPA, at r²SCAN's structures, differed from 113 full shells' barriers by a mean of 4%, and VASP's r²SCAN from 14 barriers by 1%. In cells four times as large, 9 barriers at charge +1 moved by a mean of 1.4%, and 3 other saddles weren't found again. Real films have rarer and deeper traps, and other defects, than a few small cells do.", "film_alone": {"atoms_in_a_cell": {"O": 63, "Sr": 21, "Ti": 21}, "density_g_per_cm3": 4.22, "r²SCAN_permittivity_at_Γ_as_a_median_of_three_cells": {"static": 15.32, "optical": 3.8}, "gap_at_Γ_eV": {"r²SCAN": 3.57, "r²SCAN+rVV10": 3.56, "PBEsol": 3.17, "HSE06": 4.8, "DD-PBE0": 5.67}}, "definitions": "A cell's barrier is the highest top on the lowest chain of hops found that takes the guest from its lowest site to a site at least 10 Å away, and counts from the lowest site. The search, in r²SCAN, pulled the guest from the low sites in many directions, ran elastic bands between some of them, converged the saddles that mattered, and relaxed to both sides of each. The other methods were run only at the first site and r²SCAN's one or two highest tops, so they can miss their own highest. It's that atom's own barrier, with no field and no other defect. The charge is the whole cell's, and the barrier has no correction for its images. The film's strain energy is that of its atoms as they stand, with the guest taken away, over the untouched film. Its lasting change compares the last site with the first, each emptied and relaxed. Two of the film's atoms count as bonded up to 0.33 Å over their covalent radii's sum, unless both are Si, Ge, B or P and they share two or more N, O or C neighbours. A bond is listed as broken or made only if their distance also changes by over 0.5 Å, and a metal's contacts with metals, Si or Ge aren't listed.", "this_charge's_mean_energy_over_the_stablest_at_mid-gap_eV": {"r²SCAN": 5.77, "HSE06": 6.5}, "mean_barrier_eV": {"r²SCAN": 5.08, "r²SCAN+rVV10": 5.07, "PBEsol": 4.95, "HSE06": 5.18, "DD-PBE0": 5.19}, "methods_spread_percent_of_r²SCAN's": 5, "methods_agree_on_the_cells'_order": true, "rates": {"about": "log₁₀ of the rate a second of such a move, from each method's mean barrier, with an assumed prefactor of 10¹³ a second, no field, and the film and the charge unchanged. An error of 0.2 eV is 1.5 powers of ten at 400 °C.", "100 °C": {"r²SCAN": -55.6, "r²SCAN+rVV10": -55.5, "PBEsol": -53.9, "HSE06": -57.0, "DD-PBE0": -57.1, "r²SCAN's_slowest_and_fastest_cells": [-61.4, -49.9]}, "400 °C": {"r²SCAN": -25.0, "r²SCAN+rVV10": -25.0, "PBEsol": -24.1, "HSE06": -25.8, "DD-PBE0": -25.9, "r²SCAN's_slowest_and_fastest_cells": [-28.2, -21.9]}}, "by_cell": {"cell 1": {"search": "4 paths that a learned potential proposed, 176 pulls and 9 bands met 182 sites and 20 converged saddles, in 14,352 force calls, of which the last 5,714 gained little or nothing.", "barrier_eV": {"r²SCAN": 5.51, "r²SCAN+rVV10": 5.5, "PBEsol": 5.33, "HSE06": 5.7, "DD-PBE0": 5.73}, "r²SCAN": {"lowest_site": {"film's_bonds_changed": {"broken": {"Ti–O": 5, "Sr–O": 4}, "made": {"Sr–O": 6, "Ti–O": 3}}, "neighbours_Å": "O 1.92, O 1.97, O 2.02, O 2.13, Ti 2.37, O 2.79", "guest's_Bader_charge_e": 1.28, "cell's_moment_μB": 0, "highest_filled_level": {"over_the_film's_valence_edge_eV": 2.4, "share_on_the_guest": 0.33}, "film's_strain_energy_eV": 8.86, "atoms_within_3.6_Å_of_the_guest_xyz": "O 1.51 -0.27 -1.15; O -1.16 0.97 1.25; O -1.40 -0.01 -1.46; O 1.30 0.23 1.67; Ti 0.06 -2.21 0.84; O 1.83 2.10 -0.18; Ti -1.39 -1.92 -1.56; Ti -1.60 -0.54 2.39; O 1.90 -2.51 0.62; Ti 2.98 0.90 1.38; Ti 2.62 1.16 -1.88; O -1.08 -3.26 -0.23; O -0.73 -2.26 2.55; Sr -3.36 0.92 -0.10; Ti 0.63 3.37 -0.70"}, "highest_top": {"distance_from_the_lowest_site_Å": 2.3, "film's_bonds_changed_since_then": {"broken": {"Sr–O": 11, "Ti–O": 4}, "made": {"Sr–O": 14, "Ti–O": 3}}, "neighbours_Å": "O 1.88, O 1.97, O 2.06, Ti 2.40, O 2.62, O 2.85, Ti 2.90, Sr 3.16", "guest's_Bader_charge_e": 1.18, "cell's_moment_μB": 0.0, "guest's_Hirshfeld_moment_μB": 0.03, "highest_filled_level": {"over_the_film's_valence_edge_eV": 2.7, "share_on_the_guest": 0.42}, "film's_strain_energy_eV": 8.93, "atoms_within_3.6_Å_of_the_guest_xyz": "O 1.81 0.25 0.43; O -0.12 -1.53 1.23; O 0.40 0.95 -1.78; Ti 1.32 1.99 -0.24; O -0.85 -1.93 -1.55; O -2.50 0.72 1.17; Ti -1.11 2.32 1.33; Ti -1.03 2.34 -1.73; Sr -2.71 -1.62 0.05; O 0.79 2.78 1.33; O -2.07 0.98 -2.48; O 2.28 -2.25 -1.09; Sr 1.56 0.46 3.00"}, "hops": [{"top_eV": 1.67, "neighbours_at_the_top_Å": "O 1.86, O 2.00, O 2.06, O 2.08, Ti 2.42", "next_site_eV": 0.03, "neighbours_there_Å": "O 1.98, O 1.99, O 2.02, O 2.19, O 2.33, Ti 2.38", "guest_moves_Å": 0.2, "film's_largest_move_Å": 2.6, "lesser_sites_passed": 3}, {"top_eV": 3.84, "top_is": "the highest point of a pull or a band, as no saddle converged", "neighbours_at_the_top_Å": "O 1.78, O 2.00, O 2.09, O 2.40, O 2.59, Ti 3.15", "next_site_eV": 0.79, "neighbours_there_Å": "O 1.90, O 1.99, O 2.06, O 2.06, Ti 2.48", "guest_moves_Å": 0.6, "film's_largest_move_Å": 1.0}, {"top_eV": 5.51, "top_is": "the highest point of a pull or a band, as no saddle converged", "neighbours_at_the_top_Å": "O 1.88, O 1.97, O 2.06, Ti 2.40, O 2.62, O 2.85, Ti 2.90, Sr 3.16", "next_site_eV": 2.48, "neighbours_there_Å": "O 1.90, O 1.96, O 2.08, O 2.10, Ti 2.52", "guest_moves_Å": 5.2, "film's_largest_move_Å": 1.6, "lesser_sites_passed": 6}, {"top_eV": 4.64, "top_is": "the highest point of a pull or a band, as no saddle converged", "neighbours_at_the_top_Å": "O 1.84, O 1.91, O 2.23, O 2.32, Sr 2.96", "next_site_eV": 2.9, "neighbours_there_Å": "O 1.86, O 1.98, O 2.10, Ti 2.49", "guest_moves_Å": 1.6, "film's_largest_move_Å": 1.4, "lesser_sites_passed": 1}, {"top_eV": 4.76, "top_is": "the highest point of a pull or a band, as no saddle converged", "neighbours_at_the_top_Å": "O 1.87, O 1.88, O 2.04, O 2.20, O 2.33, Ti 2.51, Sr 2.97", "next_site_eV": 1.74, "neighbours_there_Å": "O 1.78, O 2.08, O 2.10, O 2.18, Ti 2.67", "guest_moves_Å": 2.3, "film's_largest_move_Å": 3.0, "lesser_sites_passed": 3}, {"top_eV": 3.46, "neighbours_at_the_top_Å": "O 1.85, O 2.00, O 2.03, Sr 3.46", "next_site_eV": 2.42, "neighbours_there_Å": "O 1.92, O 2.11, O 2.15, O 2.19, O 2.20, Ti 2.47, Ti 2.54", "guest_moves_Å": 1.8, "film's_largest_move_Å": 1.8, "lesser_sites_passed": 1}], "film's_bonds_changed_at_the_end": {"broken": {"Sr–O": 22, "Ti–O": 8}, "made": {"Ti–O": 11, "Sr–O": 18}}, "lasting_change_in_the_film_eV": -0.04}}, "cell 2": {"search": "9 paths that a learned potential proposed, 189 pulls and 12 bands met 210 sites and 33 converged saddles, in 14,672 force calls, of which the last 5,537 gained little or nothing.", "barrier_eV": {"r²SCAN": 4.66, "r²SCAN+rVV10": 4.64, "PBEsol": 4.57, "HSE06": 4.67, "DD-PBE0": 4.64}, "r²SCAN": {"lowest_site": {"film's_bonds_changed": {"broken": {"Sr–O": 1, "Ti–O": 1}, "made": {"Sr–O": 1}}, "neighbours_Å": "O 1.96, O 2.06, O 2.06, O 2.10, O 2.12, Ti 2.49", "guest's_Bader_charge_e": 1.57, "cell's_moment_μB": 0, "highest_filled_level": {"over_the_film's_valence_edge_eV": 2.8, "share_on_the_guest": 0.29}, "film's_strain_energy_eV": 4.03, "atoms_within_3.6_Å_of_the_guest_xyz": "O -1.72 -0.91 -0.20; O 0.75 -1.68 -0.92; O 1.67 -0.26 1.17; O -0.38 1.57 1.34; O 0.77 1.29 -1.50; Ti -2.11 0.44 1.26; Ti 0.31 -0.74 2.52; Ti 1.02 -0.45 -2.47; O -2.82 1.59 -0.21; Sr -0.37 3.33 -0.26; O -1.63 -0.60 2.92; Sr -1.11 -3.28 0.17"}, "highest_top": {"distance_from_the_lowest_site_Å": 2.8, "film's_bonds_changed_since_then": {"broken": {"Ti–O": 3, "Sr–O": 6}, "made": {"Sr–O": 3, "Ti–O": 2}}, "neighbours_Å": "O 1.78, O 1.96, O 2.05, O 2.14", "guest's_Bader_charge_e": 1.76, "cell's_moment_μB": 2.0, "guest's_Hirshfeld_moment_μB": 0.65, "film's_strain_energy_eV": 9.91, "atoms_within_3.6_Å_of_the_guest_xyz": "O 0.40 -1.73 -0.20; O -1.53 0.20 -1.21; O 1.98 0.44 0.25; O 0.16 0.90 1.94; Sr 0.84 -1.73 2.28; O 0.81 2.86 -0.53; Ti 2.09 1.92 -1.36; Ti 2.98 -1.00 -0.40; Sr 0.22 0.07 -3.17; Sr -2.94 1.59 0.27; O 2.65 -0.03 -2.16; O -3.23 -1.03 0.53; Ti -3.10 -1.06 -1.36"}, "hops": [{"top_eV": 3.28, "neighbours_at_the_top_Å": "O 1.94, O 2.02, O 2.13, O 2.19, O 2.23, Ti 2.48", "next_site_eV": 2.76, "neighbours_there_Å": "O 1.82, O 1.97, O 2.01, O 2.02, Sr 2.99", "guest_moves_Å": 2.7, "film's_largest_move_Å": 1.5, "lesser_sites_passed": 1}, {"top_eV": 4.66, "top_is": "the highest point of a pull or a band, as no saddle converged", "neighbours_at_the_top_Å": "O 1.78, O 1.96, O 2.05, O 2.14", "next_site_eV": 1.31, "neighbours_there_Å": "O 1.82, O 1.95, O 2.01, Ti 2.44, Sr 3.68", "guest_moves_Å": 1.9, "film's_largest_move_Å": 1.7}, {"top_eV": 4.46, "top_is": "the highest point of a pull or a band, as no saddle converged", "neighbours_at_the_top_Å": "O 1.83, O 1.86, Sr 2.75, O 2.87, Ti 3.15, Sr 3.21", "next_site_eV": 2.17, "neighbours_there_Å": "O 1.97, O 2.01, O 2.05, O 2.10, O 2.21, Ti 2.43", "guest_moves_Å": 3.0, "film's_largest_move_Å": 1.6, "lesser_sites_passed": 2}, {"top_eV": 3.47, "neighbours_at_the_top_Å": "O 1.87, O 1.90, O 1.91, O 2.05, O 2.66, Sr 3.08", "next_site_eV": 2.2, "neighbours_there_Å": "O 1.93, O 2.04, O 2.17, O 2.21, O 2.27, Ti 2.41, Sr 3.15", "guest_moves_Å": 2.6, "film's_largest_move_Å": 2.2, "lesser_sites_passed": 7}, {"top_eV": 4.65, "top_is": "the highest point of a pull or a band, as no saddle converged", "neighbours_at_the_top_Å": "O 1.90, O 1.99, O 2.19, O 2.52, O 2.74", "next_site_eV": 2.14, "neighbours_there_Å": "O 1.87, O 1.93, O 1.98, O 2.03", "guest_moves_Å": 1.9, "film's_largest_move_Å": 3.3, "lesser_sites_passed": 1}, {"top_eV": 4.07, "top_is": "the highest point of a pull or a band, as no saddle converged", "neighbours_at_the_top_Å": "O 1.77, O 1.94, O 1.94, O 2.86", "next_site_eV": 3.83, "neighbours_there_Å": "O 1.83, O 1.88, O 2.05, O 2.08", "guest_moves_Å": 1.5, "film's_largest_move_Å": 1.0}], "film's_bonds_changed_at_the_end": {"broken": {"Ti–O": 5, "Sr–O": 7}, "made": {"Sr–O": 11, "Ti–O": 5}}, "lasting_change_in_the_film_eV": 0.87}}}, "doubts": ["Some of these results are doubtful; see the notes after them."], "notes_on_the_results": {"doubts": ["The highest top in cell 1 is the highest point of a pull or a band, as no saddle converged, so it's rough, and more often too high than too low.", "At the lowest site in cell 2, the state in HSE06 and DD-PBE0 has opposite spins on different atoms, but the structure was found without spin.", "At the highest top in cell 2, in r²SCAN, r²SCAN+rVV10, PBEsol, HSE06 and DD-PBE0, an electron lies in the film, away from the guest.", "At the highest top in cell 2, the state in r²SCAN and r²SCAN+rVV10 has a moment of about 2 μB, but the structure was found with 0.", "At the highest top in cell 2, the state in HSE06 and DD-PBE0 has opposite spins on different atoms, but the structure was found without spin.", "The highest top in cell 2 is the highest point of a pull or a band, as no saddle converged, so it's rough, and more often too high than too low."]}, "run_times": ["further relaxations at one charge, in r²SCAN at the searches' cutoff, in our DFT code, 2 runs (106 atoms): 144 to 146 s each on one H100.", "a stretch of the search for hops, in r²SCAN at the searches' cutoff, in our DFT code, 4 runs (106 atoms): 553 to 1,082 s each on one H100.", "searches for saddles and their ends with a learned potential, and not DFT, 4 runs (106 atoms): 750 to 910 s each on one shared H100.", "saddles from proposed paths, in r²SCAN at the searches' cutoff, in our DFT code, 2 runs (106 atoms): 242 to 307 s each on one H100.", "single points in r²SCAN, with the search for lower states, in our DFT code, 8 runs (105 to 106 atoms): 126 to 3,135 s each on 8 vCPUs (AMD EPYC 9755).", "single points in r²SCAN, then r²SCAN+rVV10, then PBEsol, with the search for lower states, in our DFT code, 5 runs (106 atoms): 697 to 1,481 s each on 8 vCPUs (AMD EPYC 9755).", "single points in HSE06, then DD-PBE0, with the search for lower states, in our DFT code, 5 runs (106 atoms): 42 to 113 s each on one H100.", "relaxations of the film with the guest taken out, in r²SCAN at the searches' cutoff, in our DFT code, 2 runs (105 atoms): 522 to 553 s each on 4 vCPUs (AMD EPYC 9755)."]}